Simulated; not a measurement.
{"step": "Ru(CH2CHCH2)* → Ru(CH2CCH2)* + H*", "face": "Ru(0001)", "about": "Part of a network of reactions for the thermal atomic layer deposition of Ru on itself. The slab was cut from the crystal at rev-vdW-DF2's lattice (a = 2.711, c = 4.276 Å), and is 6.4 Å thick, with its lowest 50% of atoms held. In rev-vdW-DF2's tests of this slab with Cl, CO and an adatom, a finer k-mesh than the energies' moved an energy of adsorption by up to 0.01 eV (0.5%), a wider cell (where the site was the same) by 0.01 eV (0.6%), and more held layers by 0.07 eV (3.3%), where the percentages are of those energies' mean size.", "method": "Plane-wave PAW DFT in our DFT code. rev-vdW-DF2 made the structures and vibrations, from starts that learned potentials proposed, and r²SCAN+rVV10, optB88-vdW and RPBE are single points on those structures. optB88-vdW is close kin to rev-vdW-DF2, so their agreement shows little, and RPBE has no dispersion, so it binds large fragments too weakly. A star marks what is adsorbed. Each fragment is alone in its cell on a clean face, where a film that grows is crowded and rough. Energies are electronic, with no zero-point energy unless they say so. The slab is Ru64, with its lowest 32 atoms held, in a cell of 1.02 nm² by 25 Å, with a dipole correction. Its k-mesh is 2×2 shifted for structures and 3×3 shifted for energies, which are extrapolated from a Gaussian smearing of 0.2 eV. Each energy had a search for lower electronic states. rev-vdW-DF2's also tested for a magnet, and the other methods have spin only where it found one. Wavenumbers are with the slab held still, so by the reduced mass the stretch of a bond to one of its atoms is too low, by up to about half where that atom is much the lighter. Reactants and products are each at their lowest found, and apart, from runs that aren't among those timed here. Atoms count as bonded within 1.22 times the sum of their covalent radii plus 0.1 Å, and hollows of different stacking aren't told apart.", "search": "The learned potential PET-MAD began 18 scans and 40 guesses with the bonds half made, and refined the lowest, which it also tried at 24 other places. Another learned potential climbed from 32 copies of the lowest tops. DFT tried 4 of the lowest paths, and a lower one may exist. Moves between sites and conformers are taken to be faster than the step. One calculator jumped between all these structures, which is the likely cause of any warning on its trajectory's energy.", "known_errors": ["Against 15 barriers of small molecules on Ru, Rh, Ir and NiAl, derived from measurements (three are those of functionals that match molecular beams, one of them RPBE), the mean absolute error was 0.41 eV (46% of the mean size) in rev-vdW-DF2, 0.50 (55%) in r²SCAN+rVV10, 0.35 (39%) in optB88-vdW and 0.16 (18%) in RPBE. On average rev-vdW-DF2 put the 7 from the gas 0.56 eV (77%) too low, the 5 splittings on the surface 0.29 eV (31%) too low and the 3 recombinations 0.28 eV (22%) too high. In rev-vdW-DF2, 29 differences between them of over 0.2 eV (0.87 on average) were 58% off, and 86% had the right sign. So rev-vdW-DF2 missed our pass mark (0.2 eV and 25%, with differences under 50% off and 85% right in sign). RPBE met it. Trends between faces are barely tested. No measured case had a halogen, a precursor or a large ligand, or was on Mo or a silicide.", "In all 26 whole reactions that were checked against tabulated enthalpies (of metal halides, carbonyls and RuO₄), all four methods put the way from the gaseous precursor to the film too far uphill, by a mean 1.6 to 1.9 eV a molecule (47% to 57% of the mean size). Their spread doesn't show this error, and how it's shared among the steps is unknown.", "A random 162 steps were searched again on PET-MAD alone, about three times as hard and from another seed. In rev-vdW-DF2 its top was over 0.1 eV lower (about 14% of a typical barrier) in 24, and that much higher in 11. Only 10 of the lower ones were converged saddles that lead to the products, and those were at most 0.5 eV lower.", "As a test of the program alone, VASP made r²SCAN+rVV10 single points on the same structures for 1099 steps of smaller fragments without spin. Its barriers differed from our DFT code's by a mean 0.004 eV (0.6% of their mean size), and by at most 0.03."], "outcome": "The top is a saddle that was converged on DFT's forces, with a negative curvature along its mode. DFT relaxations from its two sides gave the structures before and after it. Those could stop at 0.05 eV/Å, so either may be a shelf and no true minimum.", "top_above_the_reactants_eV": {"rev-vdW-DF2": 0.58, "r²SCAN+rVV10": 0.53, "optB88-vdW": 0.78, "RPBE": 1.2, "range": "0.67 eV, 87% of their mean size (0.25 eV without RPBE)"}, "reaction_energy_eV": {"rev-vdW-DF2": -0.13, "r²SCAN+rVV10": -0.22, "optB88-vdW": 0.08, "RPBE": 0.49, "range": "0.71 eV, 309% of their mean size (0.30 eV without RPBE)", "signs": "differ"}, "rates": {"about": "By transition-state theory, at kT/h over the highest in free energy of the top and the two sides, with no tunnelling, diffusion or count of equivalent paths. Where two fragments meet, a constant is per site, and is to be multiplied by both coverages. The adsorbate's atoms vibrate harmonically on a rigid slab, with imaginary modes and those under 50 cm⁻¹ raised to that, which understates the entropy of what is loosely bound.", "°C": [200, 300, 400], "forward": {"rev-vdW-DF2_zero_point_change_to_the_top_eV": -0.23, "rev-vdW-DF2_prefactor_over_the_top_at_300_°C_per_s": "6.0e+11", "log10_rate_constant_per_s": {"rev-vdW-DF2": [8.0, 8.7, 9.2], "r²SCAN+rVV10": [8.5, 9.1, 9.6], "optB88-vdW": [5.8, 6.9, 7.7], "RPBE": [1.4, 3.2, 4.5], "range": [7.1, 5.9, 5.1], "range_without_RPBE": [2.7, 2.2, 1.9]}}, "backward": {"rev-vdW-DF2_zero_point_change_to_the_top_eV": -0.03, "rev-vdW-DF2_prefactor_over_the_top_at_300_°C_per_s": "1.2e+13", "log10_rate_constant_per_s": {"rev-vdW-DF2": [5.8, 7.1, 8.1], "r²SCAN+rVV10": [5.3, 6.7, 7.7], "optB88-vdW": [5.9, 7.2, 8.1], "RPBE": [5.8, 7.1, 8.0], "range": [0.6, 0.5, 0.4], "range_without_RPBE": [0.6, 0.5, 0.4]}}}, "in_rev-vdW-DF2": {"apart": {"Ru(CH2CHCH2)*": "Ru to 3 Ru", "Ru(CH2CCH2)*": "Ru to 3 Ru; C to 1 Ru (×2); C to 2 Ru", "H*": "H to 3 Ru"}, "along_the_path": {"before": {"eV_against_the_top_on_the_structures_mesh": -0.29, "parting_C5–H6_Å": 1.15, "bonded": "Ru to 3 Ru; C to 2 Ru; H to 1 Ru; C to 1 Ru"}, "top": {"eV_against_the_top_on_the_structures_mesh": 0.0, "parting_C5–H6_Å": 1.57, "bonded": "Ru to 3 Ru; C to 2 Ru (×2); H to 1 Ru"}, "after": {"eV_against_the_top_on_the_structures_mesh": -0.61, "parting_C5–H6_Å": 2.9, "bonded": "Ru to 3 Ru; C to 2 Ru (×2); H to 3 Ru"}}, "at_the_top": {"bonds_to_the_slab_Å": {"Ru1–Ru(s)": [2.33, 2.42, 2.5], "C5–Ru(s)": [2.11, 2.23], "H6–Ru(s)": [1.68], "C7–Ru(s)": [2.17, 2.51]}, "own_bonds_Å": {"Ru1–C2": 2.16, "C2–H3": 1.12, "C2–H4": 1.1, "C2–C5": 1.49, "C5–C7": 1.44, "C7–H8": 1.13, "C7–H9": 1.1}, "bader_charge_e": -0.48, "bader_charges_e": {"Ru1": 0.09, "C2": -0.21, "H3": 0.01, "H4": 0.04, "C5": -0.23, "H6": -0.04, "C7": -0.2, "H8": 0.01, "H9": 0.05}, "work_function_eV": {"clean": 5.3, "with_it": 4.43}, "d_band_centre_of_the_bonded_atoms_when_clean_eV": -1.46, "largest_move_of_a_slab_atom_Å": 0.17, "wavenumbers_cm-1": "823i 90 121 152 196 230 239 333 368 417 541 562 583 681 863 926 955 988 1090 1209 1348 1385 1804 2575 2775 2980 3006", "structure_Å": "Ru1 0.00 0.00 1.78; C2 2.01 -0.42 2.46; H3 1.80 0.27 3.32; H4 2.07 -1.46 2.82; C5 3.22 0.03 1.72; H6 4.31 -1.11 1.76; C7 3.88 1.29 1.95; H8 5.01 1.25 2.02; H9 3.50 2.00 2.69; Ru(s) 1.47 -1.00 0.03; Ru(s) 0.05 1.58 0.06; Ru(s) -1.40 -1.00 0.08; Ru(s) 4.13 -0.97 0.10; Ru(s) 2.81 1.46 0.06; Ru(s) 5.49 1.45 0.03"}}, "run_times": ["a search for a fragment's poses with the learned potential PET-MAD (73 atoms): 487 s on 16 vCPUs (AMD EPYC).", "a search for a step's saddles with the learned potential PET-MAD (73 atoms): 422 s on 16 vCPUs (AMD EPYC).", "rev-vdW-DF2 search for a saddle and its ends in our DFT code, with the learned potential PET-MAD choosing the steps, 2 runs (73 atoms): 385 to 1,282 s each on 16 vCPUs (AMD EPYC, Intel Xeon).", "rev-vdW-DF2 relaxation of a slab in our DFT code (64 atoms): 29 s on 16 vCPUs (AMD EPYC).", "rev-vdW-DF2 single point on a slab in our DFT code, with a search for lower electronic states, 3 runs (64 to 73 atoms): 18 to 2,942 s each on 16 vCPUs (AMD EPYC, Intel Xeon).", "r²SCAN+rVV10 single point on a slab in our DFT code, with a search for lower electronic states, 2 runs (64 to 73 atoms): 115 to 151 s each on 16 vCPUs (AMD EPYC).", "optB88-vdW single point on a slab in our DFT code, with a search for lower electronic states, 2 runs (64 to 73 atoms): 35 to 83 s each on 16 vCPUs (AMD EPYC, Intel Xeon).", "RPBE single point on a slab in our DFT code, with a search for lower electronic states, 2 runs (64 to 73 atoms): 31 to 42 s each on 16 vCPUs (AMD EPYC).", "searches for saddles and their ends with a learned potential, and not DFT (73 atoms): 11 s on one shared H100.", "rev-vdW-DF2 force constants of an adsorbate by finite differences in our DFT code, 2 runs (73 atoms): 339 to 637 s each on 16 vCPUs (AMD EPYC)."]}